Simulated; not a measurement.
{"formula": "Ag2GaAlO4", "space_group": "P-3m1", "property": "self-trapping of a carrier as a small polaron", "of": {"carrier": "hole"}, "method": {"name": "r²SCAN supercell at one k-point, searched from several distortions in PBEsol, with the carrier's self-interaction avoided by taking its energy from an orbital of the distorted, neutral cell and its forces from a run with a twentieth of it, and corrected for the cell's size", "program": "VASP 6.6.1, with our DFT code for the permittivities, and pydefect 0.10.1 for the correction", "known_error": "In 34 cases in oxides and halides, of which only three were free holes, it agreed with measurement on whether a carrier traps itself."}, "notes": ["The remaining notes are on the crystal's structure and ground state.", "r²SCAN puts Cu's and Ag's filled d levels too high, so such a compound's gap is typically 0.8 to 1.5 eV too narrow, and can close."], "caution": "Some of these results are doubtful; see the notes after them.", "values": {"trapping_energy_eV": null}, "structure": {"cell": {"a": 2.931, "c": 12.349}, "sites": [["Ag", "2d", "1/3", "2/3", 0.253], ["Ga", "1a", 0, 0, 0], ["Al", "1b", 0, 0, 0.5], ["O", "2d", "1/3", "2/3", 0.0827], ["O", "2d", "1/3", "2/3", 0.4238]], "relaxed_in": "r²SCAN", "starting_structure": "a calculated one from the Open Quantum Materials Database"}, "ground_state": {"method": "r²SCAN", "program": "our DFT code", "energy_above_hull_meV_per_atom": 8, "magnetic_order": "none"}, "notes_on_the_results": {"notes": ["The supercell has 96 atoms, and its images lie 10.2 Å apart. In that cell, at one mean-value k-point, away from Γ, VASP relaxed six starting distortions with PBEsol, and then with r²SCAN the lowest that stayed localised. In r²SCAN, at that k-point, the undistorted cell's highest filled orbital is 66% on Ag and 33% on O, counting only what lies within spheres about the atoms. The hole's level is the energy of the highest filled orbital of the distorted, neutral cell.", "The numbers below aren't settled, and the hole may not be trapped at all, since it is spread over many atoms, and bound only by the correction for the cell's size.", "The hole may trap itself, but gains only 0.08 eV over a free one at the valence-band top, which is within this method's error. Its level lies 0.39 eV above that edge, and the distortion costs 0.31 eV of that. In this small cell the hole is on the verge of spreading out, so these numbers are for the lowest-energy structure in which it stayed localised. The true polaron may be a little wider, with a slightly different energy, and its level's depth is less certain than usual.", "20% of its orbital is on one Ag, with 24% in all on three more Ag, up to 5.1 Å away. The first Ag's 2 bonds to O, of 2.10 Å, shorten by 0.07 Å.", "These energies already include pydefect's correction for the cell's small size, mostly for the ions' polarisation beyond it. It lowers the hole's energy by 0.16 eV and deepens its level by 0.30 eV, but those parts depend on the supercell, and only the totals belong to the crystal. The correction uses a high-frequency permittivity of 5.1 to 5.6 by axis, and a static permittivity of 8.2 to 11.4 by axis.", "Starting from a distortion around O didn't leave the hole there in PBEsol.", "Hopping barrier: not settled, since at a hop's midpoint the carrier spreads too far for this cell to show whether it is still bound."]}, "run_times": {"this_property": ["Our DFT code, r²SCAN single point (8 atoms, 128 k-points): 5 s on 4 vCPUs (AMD EPYC).", "Our DFT code, r²SCAN DFPT Γ-point phonons, permittivity and Born charges with their ground state (8 atoms, 225 k-points, further k-points of its own for the field's response): 18 s on 16 vCPUs (AMD EPYC).", "pydefect, finite-size charge corrections, 3 runs: 3 to 5 s each on 4 vCPUs, summing to 13 s."]}}